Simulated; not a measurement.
{"formula": "LiCoO2", "space_group": "R-3m", "property": "the electronic and static permittivities, Born charges and optical vibrations at Γ", "method": {"name": "the dielectric response, starting from the crystal as relaxed in r²SCAN+D3", "program": "our DFT code", "run_in": "r²SCAN+D3", "as_run": ["Our DFT code calculated the response to a field and the vibrations at Γ by perturbation theory in r²SCAN+D3, for the relaxed crystal."], "by_quantity": ["birefringence: r²SCAN+D3, of the electrons alone, at long wavelengths; in size", "refractive index: r²SCAN+D3, of the electrons alone, at long wavelengths"], "in_general": "Perturbation theory gives the electronic permittivity and, except in most magnets, the Born charges. Where it can't take the ground state's functional, another stands in. Harmonic vibrations give the ions' part. Against measurements, r²SCAN's electronic permittivity was typically 5% off (HSE06's 2%), at worst 31% high or 66% low, and the top frequency 3%. Across 120 crystals, r²SCAN's static permittivity was typically 4% off below 20, and 21% above. Our DFT code gives the electrons' response and force constants. A repeat uses VASP. Our own scripts take slopes where runs give only forces or Berry phases, impose symmetry and sum rules, find the modes, and apply Gonze and Lee's formulas."}, "notes": ["Our DFT code calculated the response to a field and the vibrations at Γ by perturbation theory in r²SCAN+D3, for the relaxed crystal."], "values": {"electronic_permittivity": 6.01, "static_permittivity": 12.7, "refractive_index": 2.451, "birefringence": 0.692, "lowest_optical_vibration_at_Γ_in_cm⁻¹": 263, "highest_vibration_at_Γ_without_the_longitudinal_shift_in_cm⁻¹": 616, "highest_vibration_at_Γ_with_the_longitudinal_shift_in_cm⁻¹": 695}, "structure": {"cell": {"a": 2.799, "c": 13.841}, "sites": [["Li", "3a", 0, 0, 0], ["Co", "3b", 0, 0, 0.5], ["O", "6c", 0, 0, 0.2401]], "relaxed_in": "r²SCAN+D3", "starting_structure": "a measured one from the Crystallography Open Database"}, "notes_on_the_results": {"notes": ["Electronic permittivity ε∞, with the ions held: 7.07 in the plane of a and b and 3.87 along c, with a mean of 6.01. Well below the gap and above the vibrations, the mean gives a refractive index of 2.451, and the birefringence is 0.692, with the lower index for a field along c.", "Born charges in e, as means over directions: Li +1.32 (principal values +1.15, +1.15 and +1.67), Co +2.30 (principal values +1.04, +2.93 and +2.93), O −1.81 (principal values −2.04, −2.04 and −1.35).", "Static permittivity, with the ions free and the cell held: 14.4 in the plane of a and b and 9.26 along c, with a mean of 12.7. Of the 6.65 that the ions add to the mean, 2.54 comes from the vibration at 263 cm⁻¹ (kinetic energy 93% Li), 2.31 from that at 559 cm⁻¹ (66% O and 34% Co) and 1.68 from that at 423 cm⁻¹ (87% Li and 13% O). The polar vibrations' mean frequency, weighted by what each adds and taken over inverse squares, is 351 cm⁻¹.", "Optical vibrations at Γ, without the longitudinal shift, in cm⁻¹: 263* (×2), 423*, 503 (×2), 559* (×2), 592*, 616. Those marked * are infrared-active. The lowest one's kinetic energy is 93% Li, and the highest one's 100% O. With the field that a long polar wave brings, the highest frequency in any direction is 695 cm⁻¹, and that vibration's kinetic energy is 56% O, 30% Li and 13% Co."]}, "run_times": {"this_calculation": ["Our DFT code, r²SCAN+D3 DFPT Γ-point phonons, permittivity and Born charges with their ground state (4 atoms, 500 k-points, 600-point k-mesh for the field's response in a reduced basis): 55 s on 4 vCPUs (AMD EPYC)."]}}